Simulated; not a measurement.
{"formula": "RbNa2AgBr4", "space_group": "Cmcm", "property": "effective masses", "method": {"name": "r²SCAN+rVV10 without spin–orbit coupling or phonons, as the bare bands' conductivity masses, averaged over each edge's carriers at 300 K", "program": "The DFT code and BoltzTraP2 26.3.1", "known_error": "In our tests against HSE06 with spin–orbit coupling, r²SCAN's mean masses were 8% off for the electrons of 12 semiconductors and 13% off for the holes of nine, which were mostly too light."}, "notes": ["A carrier's mass is the harmonic mean over directions.", "The distance to the next band is the least at one k-point, among the states within 0.1 eV of the edge.", "The remaining notes are on the crystal's structure and ground state.", "r²SCAN+rVV10 puts Cu's and Ag's filled d levels too high, so such a compound's gap is typically 1 to 2 eV too narrow, and can close."], "values": {"electron_mass_mₑ": 0.38, "electron_masses_by_direction_mₑ": {"along a": 0.34, "along c": 0.4, "along b": 0.41}, "electron_density_of_states_mass_mₑ": 0.37, "effective_density_of_conduction_states_at_300_K_per_cm3": 5.7e+18, "conduction_bottom_at": "Γ", "distance_to_the_next_conduction_band_eV": 0.61, "hole_mass_mₑ": 2.3, "hole_masses_by_direction_mₑ": {"along c": 1.2, "along a": 2.5, "along b": 30}, "hole_density_of_states_mass_mₑ": 4.6, "effective_density_of_valence_states_at_300_K_per_cm3": 2.5e+20, "valence_top_at": "Γ", "distance_to_the_next_valence_band_eV": 0.0}, "structure": {"cell": {"a": 4.37, "b": 14.642, "c": 14.771}, "sites": [["Rb", "4c", 0, 0.1282, 0.25], ["Na", "8f", 0, 0.3759, 0.0528], ["Ag", "4c", 0, 0.8512, 0.25], ["Br", "4a", 0, 0, 0], ["Br", "4c", 0, 0.4544, 0.25], ["Br", "8f", 0, 0.2599, 0.6083]], "relaxed_in": "r²SCAN+rVV10", "starting_structure": "a calculated one from the Alexandria database"}, "ground_state": {"method": "r²SCAN+rVV10", "program": "dft", "energy_above_hull_meV_per_atom": 35, "magnetic_order": "none"}, "run_times": {"this_property": ["r²SCAN+rVV10 single point with band energies, 6 runs (16 atoms, 24 k-points): from 9 s (bands at 40 k-points) to 37 s (bands at 320 k-points) on 16 vCPUs (Intel Xeon), summing to 2.3 min.", "BoltzTraP2, band interpolation and Boltzmann transport (16 atoms, 8 bands, 694 irreducible k-points): 33 s on 4 vCPUs (AMD EPYC).", "Together these used 39 vCPU-minutes."]}}